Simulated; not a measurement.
{"formula": "Nd2Zr2O7", "space_group": "Fd-3m", "property": "the optical frequencies, with the atoms that move in each", "method": {"name": "lattice dynamics at Γ, starting from the crystal as relaxed in LAK", "program": "VASP 6.6.1", "run_in": "LAK", "as_run": ["VASP calculated the vibrations at Γ from displacements in LAK, for the relaxed crystal."], "in_general": "The harmonic frequencies at the zone centre of the primitive cell are calculated in the ground state's own method and magnetic order, for a metal or an insulator. They leave out the longitudinal shift, anharmonicity and the rest of the zone, so they can't show that a crystal is stable. Against 15 or more crystals' measurements, r²SCAN's and HSE06's highest frequency was typically 2 or 3% off, more if soft. Our DFT code gives the force constants, or VASP the forces on displaced atoms, from which our own scripts take them. The scripts impose the crystal's symmetry and the acoustic sum rule, and find the modes.", "caveats": ["Our PAW files hold the 4f electrons of Nd in the core, as those of a trivalent ion, so its 4f moments and levels are left out unless a method treats that shell by name."]}, "notes": ["VASP calculated the vibrations at Γ from displacements in LAK, for the relaxed crystal."], "structure": {"origin_choice": 2, "cell": {"a": 10.8}, "sites": [["Nd", "16c", 0, 0, 0], ["Zr", "16d", 0.5, 0.5, 0.5], ["O", "8a", 0.125, 0.125, 0.125], ["O", "48f", 0.4162, 0.125, 0.125]], "relaxed_in": "LAK", "starting_structure": "a measured one from the Crystallography Open Database"}, "values": {"lowest_optical_vibration_at_Γ_in_cm⁻¹": 41, "highest_vibration_at_Γ_without_the_longitudinal_shift_in_cm⁻¹": 743}, "notes_on_the_results": {"notes": ["Optical vibrations at Γ in cm⁻¹, each with the element that has the largest share of its kinetic energy: 41 (×3, 99% Nd), 81 (×2, 92% Nd), 91 (×3, 45% Nd), 121 (×3, 78% Nd), 127 (×3, 95% Zr), 133 (×2, 66% O), 186 (×3, 47% O), 212 (×3, 90% O), 231 (72% Nd), 244 (×3, 100% O), 281 (×3, 97% O), 290 (82% Zr), 296 (×3, 100% O), 310 (×3, 51% Zr), 317 (×2, 100% O), 362 (81% O), 363 (×3, 90% O), 378 (×2, 60% Zr), 400 (×3, 100% O), 485 (×3, 89% O), 486 (100% O), 522 (×3, 100% O), 543 (×3, 100% O), 549 (×3, 99% O), 743 (×3, 100% O). In a polar crystal these are the transverse frequencies.", "Each element's frequency in cm⁻¹, if one of its atoms moved in every primitive cell, all in step, with the other atoms held, as a root mean square over sites and directions: Nd 134, Zr 231 and O 418. The root mean square of all the frequencies at Γ, with the three acoustic ones as zero, is 353 cm⁻¹."]}, "run_times": {"this_calculation": ["VASP, LAK forces in one displaced cell for Γ phonons, 6 runs (22 atoms, 3×3×3 k-mesh): 2.1 to 4.8 min each on 16 vCPUs, summing to 18 min."]}}